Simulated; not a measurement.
{"series": "A molecule breaks one of a surface atom's bonds (the proton's relay: none; the surface: α-cristobalite SiO₂(101) with 4.9 single silanols per nm²; the site: 1; the bond: to *CH₂ (a back bond); the atom's end groups: F; the atom's bonds to the solid: 3; the atom's replaced neighbours: 1 CH₂)", "what_changes": "the etchant", "about": "These values are gathered from the members' own records, and the series may have further members that aren't given here. A pair of members is compared in the methods that have both. The methods disagree on it if two put it in opposite orders, each by more than any stated margin, and it's otherwise too close to tell if one is within that margin. Signs are counted likewise. A percentage is null where the mean size is within the margin. Agreement between methods doesn't show that they're right.", "quantities": [{"quantity": "the barrier from the lowest earlier minimum on the surface to the saddle, in eV", "methods_and_checks": ["Plane-wave PAW DFT on slabs in the DFT code, with no zero-point terms. A learned potential proposed the structures, r²SCAN+rVV10 converged them, and any other method is a single point on those. Where 17 saddles from the same search were set against experiments, mostly for small molecules on silicon and metals, r²SCAN+rVV10's energy from the gas was off by 0.38 eV on average (70% of their mean size), and too low in 16. Against seven measured activation energies of eliminations from silanes, halodisilanes and germanes in the gas, r²SCAN+rVV10 with zero-point terms was off by 0.18 eV on average (8%), and missed our mark on the changes between like reactions (0.28 eV off, or about 100% of their mean size). On those molecules ωB97M-V (7%) and CCSD(T) (5%) met our marks. The highest step of one atom's removal didn't predict the measured activation energies of eight whole etches of Si and SiO₂, and missed our mark. Three of those, all by halogens or their atoms, had a stage for which no path to a stable product was found, and the other five were off by 0.8 eV on average (about 80%). RPBE has no dispersion term, so can put a state that dispersion binds, as it does a large adsorbed molecule, far too high. The methods' agreement is therefore also counted without it. A value “on a cluster” is a hybrid's on the slab, corrected to the named method on a cluster that is cut from it, and so isn't independent of that hybrid's."], "members": [{"member": "CH₃F", "note": "Its own record lists a doubt. The path's end has C114 on the far side of C85 from the bond that parted.", "r²SCAN+rVV10": 3.28, "CCSD(T) on a cluster": 3.64, "HSE06-D3(BJ)": 3.6, "rev-vdW-DF2": 3.18, "RPBE": 3.48, "ωB97M-V": 3.56}, {"member": "HCl", "r²SCAN+rVV10": 2.33, "CCSD(T) on a cluster": 2.6, "HSE06-D3(BJ)": 2.4, "rev-vdW-DF2": 2.33, "RPBE": 2.4, "ωB97M-V": 2.48}, {"member": "HF", "r²SCAN+rVV10": 2.33, "CCSD(T) on a cluster": 2.57, "HSE06-D3(BJ)": 2.46, "rev-vdW-DF2": 2.32, "RPBE": 2.38, "ωB97M-V": 2.46}, {"member": "H₂O", "r²SCAN+rVV10": 2.46, "CCSD(T) on a cluster": 2.77, "HSE06-D3(BJ)": 2.59, "rev-vdW-DF2": 2.5, "RPBE": 2.87, "ωB97M-V": 2.65}], "agreement": {"margin": 0.03, "all methods but CCSD(T) on a cluster and RPBE": {"on_each_member's_sign": {"agree": 4, "disagree": 0}, "on_each_pair's_order": {"agree": 5, "disagree": 0, "too_close_to_tell": 1}}, "all methods": {"on_each_member's_sign": {"agree": 4, "disagree": 0}, "on_each_pair's_order": {"agree": 5, "disagree": 0, "too_close_to_tell": 1}}, "HSE06-D3(BJ) against r²SCAN+rVV10": {"on_each_member's_sign": {"agree": 4, "disagree": 0}, "on_each_pair's_order": {"agree": 5, "disagree": 0, "too_close_to_tell": 1}, "mean_difference": 0.162, "mean_absolute_difference_as_percent_of_the_mean_size": 6.2, "mean_absolute_difference_in_changes_between_members_as_percent_of_their_mean_size": 25.2}, "rev-vdW-DF2 against r²SCAN+rVV10": {"on_each_member's_sign": {"agree": 4, "disagree": 0}, "on_each_pair's_order": {"agree": 5, "disagree": 0, "too_close_to_tell": 1}, "mean_difference": -0.0175, "mean_absolute_difference_as_percent_of_the_mean_size": 1.4, "mean_absolute_difference_in_changes_between_members_as_percent_of_their_mean_size": 14.4}, "ωB97M-V against r²SCAN+rVV10": {"on_each_member's_sign": {"agree": 4, "disagree": 0}, "on_each_pair's_order": {"agree": 5, "disagree": 0, "too_close_to_tell": 1}, "mean_difference": 0.188, "mean_absolute_difference_as_percent_of_the_mean_size": 7.2, "mean_absolute_difference_in_changes_between_members_as_percent_of_their_mean_size": 16.4}, "CCSD(T) on a cluster against r²SCAN+rVV10": {"on_each_member's_sign": {"agree": 4, "disagree": 0}, "on_each_pair's_order": {"agree": 5, "disagree": 0, "too_close_to_tell": 1}, "mean_difference": 0.295, "mean_absolute_difference_as_percent_of_the_mean_size": 11.3, "mean_absolute_difference_in_changes_between_members_as_percent_of_their_mean_size": 13.4}, "RPBE against r²SCAN+rVV10": {"on_each_member's_sign": {"agree": 4, "disagree": 0}, "on_each_pair's_order": {"agree": 5, "disagree": 0, "too_close_to_tell": 1}, "mean_difference": 0.182, "mean_absolute_difference_as_percent_of_the_mean_size": 7.0, "mean_absolute_difference_in_changes_between_members_as_percent_of_their_mean_size": 40.6}}}, {"quantity": "the largest rise on the whole way from the reactants to the products, any desorption included, in eV", "methods_and_checks": ["Plane-wave PAW DFT on slabs in the DFT code, with no zero-point terms. A learned potential proposed the structures, r²SCAN+rVV10 converged them, and any other method is a single point on those. Where 17 saddles from the same search were set against experiments, mostly for small molecules on silicon and metals, r²SCAN+rVV10's energy from the gas was off by 0.38 eV on average (70% of their mean size), and too low in 16. Against seven measured activation energies of eliminations from silanes, halodisilanes and germanes in the gas, r²SCAN+rVV10 with zero-point terms was off by 0.18 eV on average (8%), and missed our mark on the changes between like reactions (0.28 eV off, or about 100% of their mean size). On those molecules ωB97M-V (7%) and CCSD(T) (5%) met our marks. The highest step of one atom's removal didn't predict the measured activation energies of eight whole etches of Si and SiO₂, and missed our mark. Three of those, all by halogens or their atoms, had a stage for which no path to a stable product was found, and the other five were off by 0.8 eV on average (about 80%). RPBE has no dispersion term, so can put a state that dispersion binds, as it does a large adsorbed molecule, far too high. The methods' agreement is therefore also counted without it. A value “on a cluster” is a hybrid's on the slab, corrected to the named method on a cluster that is cut from it, and so isn't independent of that hybrid's."], "members": [{"member": "CH₃F", "note": "Its own record lists a doubt. The path's end has C114 on the far side of C85 from the bond that parted.", "r²SCAN+rVV10": 3.28, "CCSD(T) on a cluster": 3.64, "HSE06-D3(BJ)": 3.6, "rev-vdW-DF2": 3.18, "RPBE": 3.48, "ωB97M-V": 3.56}, {"member": "HCl", "r²SCAN+rVV10": 2.33, "CCSD(T) on a cluster": 2.6, "HSE06-D3(BJ)": 2.4, "rev-vdW-DF2": 2.33, "RPBE": 2.4, "ωB97M-V": 2.48}, {"member": "HF", "r²SCAN+rVV10": 2.33, "CCSD(T) on a cluster": 2.57, "HSE06-D3(BJ)": 2.46, "rev-vdW-DF2": 2.32, "RPBE": 2.38, "ωB97M-V": 2.46}, {"member": "H₂O", "r²SCAN+rVV10": 2.46, "CCSD(T) on a cluster": 2.77, "HSE06-D3(BJ)": 2.59, "rev-vdW-DF2": 2.5, "RPBE": 2.87, "ωB97M-V": 2.65}], "agreement": {"margin": 0.03, "all methods but CCSD(T) on a cluster and RPBE": {"on_each_member's_sign": {"agree": 4, "disagree": 0}, "on_each_pair's_order": {"agree": 5, "disagree": 0, "too_close_to_tell": 1}}, "all methods": {"on_each_member's_sign": {"agree": 4, "disagree": 0}, "on_each_pair's_order": {"agree": 5, "disagree": 0, "too_close_to_tell": 1}}, "HSE06-D3(BJ) against r²SCAN+rVV10": {"on_each_member's_sign": {"agree": 4, "disagree": 0}, "on_each_pair's_order": {"agree": 5, "disagree": 0, "too_close_to_tell": 1}, "mean_difference": 0.162, "mean_absolute_difference_as_percent_of_the_mean_size": 6.2, "mean_absolute_difference_in_changes_between_members_as_percent_of_their_mean_size": 25.2}, "rev-vdW-DF2 against r²SCAN+rVV10": {"on_each_member's_sign": {"agree": 4, "disagree": 0}, "on_each_pair's_order": {"agree": 5, "disagree": 0, "too_close_to_tell": 1}, "mean_difference": -0.0175, "mean_absolute_difference_as_percent_of_the_mean_size": 1.4, "mean_absolute_difference_in_changes_between_members_as_percent_of_their_mean_size": 14.4}, "ωB97M-V against r²SCAN+rVV10": {"on_each_member's_sign": {"agree": 4, "disagree": 0}, "on_each_pair's_order": {"agree": 5, "disagree": 0, "too_close_to_tell": 1}, "mean_difference": 0.188, "mean_absolute_difference_as_percent_of_the_mean_size": 7.2, "mean_absolute_difference_in_changes_between_members_as_percent_of_their_mean_size": 16.4}, "CCSD(T) on a cluster against r²SCAN+rVV10": {"on_each_member's_sign": {"agree": 4, "disagree": 0}, "on_each_pair's_order": {"agree": 5, "disagree": 0, "too_close_to_tell": 1}, "mean_difference": 0.295, "mean_absolute_difference_as_percent_of_the_mean_size": 11.3, "mean_absolute_difference_in_changes_between_members_as_percent_of_their_mean_size": 13.4}, "RPBE against r²SCAN+rVV10": {"on_each_member's_sign": {"agree": 4, "disagree": 0}, "on_each_pair's_order": {"agree": 5, "disagree": 0, "too_close_to_tell": 1}, "mean_difference": 0.182, "mean_absolute_difference_as_percent_of_the_mean_size": 7.0, "mean_absolute_difference_in_changes_between_members_as_percent_of_their_mean_size": 40.6}}}, {"quantity": "the saddle's energy from the gas, in eV", "methods_and_checks": ["Plane-wave PAW DFT on slabs in the DFT code, with no zero-point terms. A learned potential proposed the structures, r²SCAN+rVV10 converged them, and any other method is a single point on those. Where 17 saddles from the same search were set against experiments, mostly for small molecules on silicon and metals, r²SCAN+rVV10's energy from the gas was off by 0.38 eV on average (70% of their mean size), and too low in 16. Against seven measured activation energies of eliminations from silanes, halodisilanes and germanes in the gas, r²SCAN+rVV10 with zero-point terms was off by 0.18 eV on average (8%), and missed our mark on the changes between like reactions (0.28 eV off, or about 100% of their mean size). On those molecules ωB97M-V (7%) and CCSD(T) (5%) met our marks. The highest step of one atom's removal didn't predict the measured activation energies of eight whole etches of Si and SiO₂, and missed our mark. Three of those, all by halogens or their atoms, had a stage for which no path to a stable product was found, and the other five were off by 0.8 eV on average (about 80%). RPBE has no dispersion term, so can put a state that dispersion binds, as it does a large adsorbed molecule, far too high. The methods' agreement is therefore also counted without it. A value “on a cluster” is a hybrid's on the slab, corrected to the named method on a cluster that is cut from it, and so isn't independent of that hybrid's."], "members": [{"member": "CH₃F", "note": "Its own record lists a doubt. The path's end has C114 on the far side of C85 from the bond that parted.", "r²SCAN+rVV10": 2.85, "CCSD(T) on a cluster": 3.22, "HSE06-D3(BJ)": 3.2, "rev-vdW-DF2": 2.79, "RPBE": 3.41, "ωB97M-V": 3.13}, {"member": "HCl", "r²SCAN+rVV10": 1.85, "CCSD(T) on a cluster": 2.17, "HSE06-D3(BJ)": 1.91, "rev-vdW-DF2": 1.89, "RPBE": 2.24, "ωB97M-V": 2.05}, {"member": "HF", "r²SCAN+rVV10": 1.61, "CCSD(T) on a cluster": 1.95, "HSE06-D3(BJ)": 1.78, "rev-vdW-DF2": 1.67, "RPBE": 1.97, "ωB97M-V": 1.82}, {"member": "H₂O", "r²SCAN+rVV10": 1.81, "CCSD(T) on a cluster": 2.16, "HSE06-D3(BJ)": 1.97, "rev-vdW-DF2": 1.9, "RPBE": 2.54, "ωB97M-V": 2.04}], "agreement": {"margin": 0.03, "all methods but CCSD(T) on a cluster and RPBE": {"on_each_member's_sign": {"agree": 4, "disagree": 0}, "on_each_pair's_order": {"agree": 5, "disagree": 1}}, "all methods": {"on_each_member's_sign": {"agree": 4, "disagree": 0}, "on_each_pair's_order": {"agree": 5, "disagree": 1}}, "HSE06-D3(BJ) against r²SCAN+rVV10": {"on_each_member's_sign": {"agree": 4, "disagree": 0}, "on_each_pair's_order": {"agree": 5, "disagree": 1}, "mean_difference": 0.185, "mean_absolute_difference_as_percent_of_the_mean_size": 9.1, "mean_absolute_difference_in_changes_between_members_as_percent_of_their_mean_size": 23.4}, "rev-vdW-DF2 against r²SCAN+rVV10": {"on_each_member's_sign": {"agree": 4, "disagree": 0}, "on_each_pair's_order": {"agree": 5, "disagree": 0, "too_close_to_tell": 1}, "mean_difference": 0.0325, "mean_absolute_difference_as_percent_of_the_mean_size": 3.1, "mean_absolute_difference_in_changes_between_members_as_percent_of_their_mean_size": 12.5}, "ωB97M-V against r²SCAN+rVV10": {"on_each_member's_sign": {"agree": 4, "disagree": 0}, "on_each_pair's_order": {"agree": 5, "disagree": 0, "too_close_to_tell": 1}, "mean_difference": 0.23, "mean_absolute_difference_as_percent_of_the_mean_size": 11.3, "mean_absolute_difference_in_changes_between_members_as_percent_of_their_mean_size": 6.9}, "CCSD(T) on a cluster against r²SCAN+rVV10": {"on_each_member's_sign": {"agree": 4, "disagree": 0}, "on_each_pair's_order": {"agree": 5, "disagree": 0, "too_close_to_tell": 1}, "mean_difference": 0.345, "mean_absolute_difference_as_percent_of_the_mean_size": 17.0, "mean_absolute_difference_in_changes_between_members_as_percent_of_their_mean_size": 4.3}, "RPBE against r²SCAN+rVV10": {"on_each_member's_sign": {"agree": 4, "disagree": 0}, "on_each_pair's_order": {"agree": 5, "disagree": 1}, "mean_difference": 0.51, "mean_absolute_difference_as_percent_of_the_mean_size": 25.1, "mean_absolute_difference_in_changes_between_members_as_percent_of_their_mean_size": 34.0}}}, {"quantity": "the adsorption energy, in eV", "methods_and_checks": ["Plane-wave PAW DFT on slabs in the DFT code, with no zero-point terms. A learned potential proposed the structures, r²SCAN+rVV10 converged them, and any other method is a single point on those. Where 17 saddles from the same search were set against experiments, mostly for small molecules on silicon and metals, r²SCAN+rVV10's energy from the gas was off by 0.38 eV on average (70% of their mean size), and too low in 16. Against seven measured activation energies of eliminations from silanes, halodisilanes and germanes in the gas, r²SCAN+rVV10 with zero-point terms was off by 0.18 eV on average (8%), and missed our mark on the changes between like reactions (0.28 eV off, or about 100% of their mean size). On those molecules ωB97M-V (7%) and CCSD(T) (5%) met our marks. The highest step of one atom's removal didn't predict the measured activation energies of eight whole etches of Si and SiO₂, and missed our mark. Three of those, all by halogens or their atoms, had a stage for which no path to a stable product was found, and the other five were off by 0.8 eV on average (about 80%). RPBE has no dispersion term, so can put a state that dispersion binds, as it does a large adsorbed molecule, far too high. The methods' agreement is therefore also counted without it. A value “on a cluster” is a hybrid's on the slab, corrected to the named method on a cluster that is cut from it, and so isn't independent of that hybrid's."], "members": [{"member": "CH₃F", "note": "Its own record lists a doubt. The path's end has C114 on the far side of C85 from the bond that parted.", "r²SCAN+rVV10": -0.43, "CCSD(T) on a cluster": -0.43, "HSE06-D3(BJ)": -0.4, "rev-vdW-DF2": -0.39, "RPBE": -0.06, "ωB97M-V": -0.42}, {"member": "HCl", "r²SCAN+rVV10": -0.48, "CCSD(T) on a cluster": -0.43, "HSE06-D3(BJ)": -0.48, "rev-vdW-DF2": -0.45, "RPBE": -0.16, "ωB97M-V": -0.43}, {"member": "HF", "r²SCAN+rVV10": -0.72, "CCSD(T) on a cluster": -0.62, "HSE06-D3(BJ)": -0.68, "rev-vdW-DF2": -0.66, "RPBE": -0.41, "ωB97M-V": -0.63}, {"member": "H₂O", "r²SCAN+rVV10": -0.66, "CCSD(T) on a cluster": -0.61, "HSE06-D3(BJ)": -0.62, "rev-vdW-DF2": -0.6, "RPBE": -0.33, "ωB97M-V": -0.61}], "agreement": {"margin": 0.03, "all methods but CCSD(T) on a cluster and RPBE": {"on_each_member's_sign": {"agree": 4, "disagree": 0}, "on_each_pair's_order": {"agree": 4, "disagree": 0, "too_close_to_tell": 2}}, "all methods": {"on_each_member's_sign": {"agree": 4, "disagree": 0}, "on_each_pair's_order": {"agree": 4, "disagree": 0, "too_close_to_tell": 2}}, "HSE06-D3(BJ) against r²SCAN+rVV10": {"on_each_member's_sign": {"agree": 4, "disagree": 0}, "on_each_pair's_order": {"agree": 6, "disagree": 0}, "mean_difference": 0.0275, "mean_absolute_difference_as_percent_of_the_mean_size": 4.8, "mean_absolute_difference_in_changes_between_members_as_percent_of_their_mean_size": 12.4}, "rev-vdW-DF2 against r²SCAN+rVV10": {"on_each_member's_sign": {"agree": 4, "disagree": 0}, "on_each_pair's_order": {"agree": 6, "disagree": 0}, "mean_difference": 0.0475, "mean_absolute_difference_as_percent_of_the_mean_size": 8.3, "mean_absolute_difference_in_changes_between_members_as_percent_of_their_mean_size": 10.5}, "ωB97M-V against r²SCAN+rVV10": {"on_each_member's_sign": {"agree": 4, "disagree": 0}, "on_each_pair's_order": {"agree": 4, "disagree": 0, "too_close_to_tell": 2}, "mean_difference": 0.05, "mean_absolute_difference_as_percent_of_the_mean_size": 8.7, "mean_absolute_difference_in_changes_between_members_as_percent_of_their_mean_size": 22.9}, "CCSD(T) on a cluster against r²SCAN+rVV10": {"on_each_member's_sign": {"agree": 4, "disagree": 0}, "on_each_pair's_order": {"agree": 4, "disagree": 0, "too_close_to_tell": 2}, "mean_difference": 0.05, "mean_absolute_difference_as_percent_of_the_mean_size": 8.7, "mean_absolute_difference_in_changes_between_members_as_percent_of_their_mean_size": 28.6}, "RPBE against r²SCAN+rVV10": {"on_each_member's_sign": {"agree": 4, "disagree": 0}, "on_each_pair's_order": {"agree": 6, "disagree": 0}, "mean_difference": 0.333, "mean_absolute_difference_as_percent_of_the_mean_size": 58.1, "mean_absolute_difference_in_changes_between_members_as_percent_of_their_mean_size": 18.1}}}, {"quantity": "the reaction energy, in eV", "methods_and_checks": ["Plane-wave PAW DFT on slabs in the DFT code, with no zero-point terms. A learned potential proposed the structures, r²SCAN+rVV10 converged them, and any other method is a single point on those. Where 17 saddles from the same search were set against experiments, mostly for small molecules on silicon and metals, r²SCAN+rVV10's energy from the gas was off by 0.38 eV on average (70% of their mean size), and too low in 16. Against seven measured activation energies of eliminations from silanes, halodisilanes and germanes in the gas, r²SCAN+rVV10 with zero-point terms was off by 0.18 eV on average (8%), and missed our mark on the changes between like reactions (0.28 eV off, or about 100% of their mean size). On those molecules ωB97M-V (7%) and CCSD(T) (5%) met our marks. The highest step of one atom's removal didn't predict the measured activation energies of eight whole etches of Si and SiO₂, and missed our mark. Three of those, all by halogens or their atoms, had a stage for which no path to a stable product was found, and the other five were off by 0.8 eV on average (about 80%). RPBE has no dispersion term, so can put a state that dispersion binds, as it does a large adsorbed molecule, far too high. The methods' agreement is therefore also counted without it. A value “on a cluster” is a hybrid's on the slab, corrected to the named method on a cluster that is cut from it, and so isn't independent of that hybrid's."], "members": [{"member": "CH₃F", "note": "The path's end has C114 on the far side of C85 from the bond that parted."}, {"member": "HCl", "r²SCAN+rVV10": 0.17, "CCSD(T) on a cluster": 0.24, "HSE06-D3(BJ)": 0.27, "rev-vdW-DF2": 0.4, "RPBE": 1.07, "ωB97M-V": 0.22}, {"member": "HF", "r²SCAN+rVV10": -0.63, "CCSD(T) on a cluster": -0.58, "HSE06-D3(BJ)": -0.41, "rev-vdW-DF2": -0.35, "RPBE": 0.22, "ωB97M-V": -0.54}, {"member": "H₂O", "note": "It's to the lowest product found. The path's own is -0.13 eV in r²SCAN+rVV10. ", "r²SCAN+rVV10": -0.37, "CCSD(T) on a cluster": -0.29, "HSE06-D3(BJ)": -0.21, "rev-vdW-DF2": -0.12, "RPBE": 0.57, "ωB97M-V": -0.26}], "agreement": {"margin": 0.03, "all methods but CCSD(T) on a cluster and RPBE": {"on_each_member's_sign": {"agree": 3, "disagree": 0}, "on_each_pair's_order": {"agree": 3, "disagree": 0}}, "all methods": {"on_each_member's_sign": {"agree": 1, "disagree": 2}, "on_each_pair's_order": {"agree": 3, "disagree": 0}}, "HSE06-D3(BJ) against r²SCAN+rVV10": {"on_each_member's_sign": {"agree": 3, "disagree": 0}, "on_each_pair's_order": {"agree": 3, "disagree": 0}, "mean_difference": 0.16, "mean_absolute_difference_as_percent_of_the_mean_size": 41.0, "mean_absolute_difference_in_changes_between_members_as_percent_of_their_mean_size": 15.0}, "rev-vdW-DF2 against r²SCAN+rVV10": {"on_each_member's_sign": {"agree": 3, "disagree": 0}, "on_each_pair's_order": {"agree": 3, "disagree": 0}, "mean_difference": 0.253, "mean_absolute_difference_as_percent_of_the_mean_size": 65.0, "mean_absolute_difference_in_changes_between_members_as_percent_of_their_mean_size": 6.3}, "ωB97M-V against r²SCAN+rVV10": {"on_each_member's_sign": {"agree": 3, "disagree": 0}, "on_each_pair's_order": {"agree": 3, "disagree": 0}, "mean_difference": 0.0833, "mean_absolute_difference_as_percent_of_the_mean_size": 21.4, "mean_absolute_difference_in_changes_between_members_as_percent_of_their_mean_size": 7.5}, "CCSD(T) on a cluster against r²SCAN+rVV10": {"on_each_member's_sign": {"agree": 3, "disagree": 0}, "on_each_pair's_order": {"agree": 3, "disagree": 0}, "mean_difference": 0.0667, "mean_absolute_difference_as_percent_of_the_mean_size": 17.1, "mean_absolute_difference_in_changes_between_members_as_percent_of_their_mean_size": 3.7}, "RPBE against r²SCAN+rVV10": {"on_each_member's_sign": {"agree": 1, "disagree": 2}, "on_each_pair's_order": {"agree": 3, "disagree": 0}, "mean_difference": 0.897, "mean_absolute_difference_as_percent_of_the_mean_size": 229.9, "mean_absolute_difference_in_changes_between_members_as_percent_of_their_mean_size": 11.2}}}]}